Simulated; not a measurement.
{"formula": "BaRuO3", "space_group": "R-3m", "property": "the optical frequencies, with the atoms that move in each", "method": {"name": "lattice dynamics at Γ, starting from the crystal as relaxed in vdW-DF3-opt2", "program": "VASP 6.6.1", "run_in": "vdW-DF3-opt2", "as_run": ["VASP calculated the vibrations at Γ from displacements in vdW-DF3-opt2, for the relaxed crystal, in its magnetic order."], "in_general": "The harmonic frequencies at the zone centre of the primitive cell are calculated in the ground state's own method and magnetic order, for a metal or an insulator. They leave out the longitudinal shift, anharmonicity and the rest of the zone, so they can't show that a crystal is stable. Against 15 or more crystals' measurements, r²SCAN's and HSE06's highest frequency was typically 2 or 3% off, more if soft. Our DFT code gives the force constants, or VASP the forces on displaced atoms, from which our own scripts take them. The scripts impose the crystal's symmetry and the acoustic sum rule, and find the modes.", "caveats": ["The ground state's runs didn't search the filling of the open d or f shell, so a state of lower energy, perhaps with a gap, may have been missed."]}, "notes": ["VASP calculated the vibrations at Γ from displacements in vdW-DF3-opt2, for the relaxed crystal, in its magnetic order."], "values": {"lowest_optical_vibration_at_Γ_in_cm⁻¹": 54, "highest_vibration_at_Γ_without_the_longitudinal_shift_in_cm⁻¹": 657}, "structure": {"cell": {"a": 5.725, "c": 21.608}, "sites": [["Ba", "3a", 0, 0, 0], ["Ba", "6c", 0, 0, 0.2185], ["Ru", "3b", 0, 0, 0.5], ["Ru", "6c", 0, 0, 0.383], ["O", "9e", 0.5, 0, 0], ["O", "18h", 0.1572, 0.8428, 0.5587]], "relaxed_in": "vdW-DF3-opt2", "starting_structure": "a calculated one from the Materials Project"}, "notes_on_the_results": {"notes": ["Optical vibrations at Γ in cm⁻¹, each with the element that has the largest share of its kinetic energy: 54 (×2, 59% O), 69 (64% Ba), 82 (87% Ba), 82 (99% Ba), 99 (×2, 96% Ba), 114 (×2, 75% Ba), 123 (×2, 56% Ba), 180 (100% O), 187 (100% O), 190 (×2, 59% Ru), 225 (×2, 54% Ru), 226 (76% Ru), 289 (80% Ru), 296 (×2, 78% O), 297 (×2, 95% O), 297 (87% O), 316 (100% O), 342 (×2, 87% O), 414 (×2, 93% O), 428 (×2, 93% O), 437 (78% O), 473 (82% O), 521 (×2, 90% O), 533 (×2, 78% O), 582 (81% O), 627 (98% O), 644 (96% O), 657 (×2, 95% O).", "Each element's frequency in cm⁻¹, if one of its atoms moved in every primitive cell, all in step, with the other atoms held, as a root mean square over sites and directions: Ba 93, Ru 288 and O 416. The root mean square of all the frequencies at Γ, with the three acoustic ones as zero, is 349 cm⁻¹."]}, "run_times": {"this_calculation": ["VASP, vdW-DF3-opt2 forces in one displaced cell for Γ phonons, 12 runs (15 atoms, 500 k-points, spin-polarised): 22 to 92 min each on 16 vCPUs, summing to 11 h."]}}